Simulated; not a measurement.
{"formula": "Ni3Sb", "space_group": "Pm-3m", "property": "orbital make-up of the electronic states", "method": {"name": "r²SCAN, with Löwdin's projections of the states", "program": "our DFT code", "known_error": "In our tests on 61 crystals, our DFT code and VASP agreed within 0.05 eV on a centre and 1 point on a share nine times in ten, but another choice of orbitals often changes a share by 10 to 60% of itself, and typically moves a centre by 0.1 eV, or by 0.3 for an early metal's d and 0.7 for a metal's p."}, "notes": ["Our DFT code projects the states on free atoms' orbitals, made orthogonal by Löwdin's method, and our own script averages over energy, so counts and shares are approximate.", "A shell's centre is the mean energy of the middle 80% of its filled states, over all its element's atoms, and its marks are the means around their 10% and 90% points. Its count includes its share of the bonds, so a formally empty shell has one too.", "Energies are from the Fermi level, and states are counted down to −12 eV, or −17 for Sb 5s and Sb 5p. A shell may have gaps between its marks, so its centre is a mean and needn't be a level. Weight in a distant band can pull a mark far out, and the centre too.", "Densities of states are of both spins, and are converged to about 5%, except beside narrow peaks and in dips. Those at the Fermi level are averaged over about 0.1 eV, so beside a steep edge they take in its tail.", "The rest of the states lies in shells that aren't named, such as most elements' outer s, or in no orbital, as between the atoms. Most metals' empty p shells aren't projected on, so their neighbours' counts and shares take in part of that weight.", "These states are calculated without spin–orbit coupling, which would split Sb 5p."], "caution": "The crystal's structure or ground state is in some doubt; see the notes after the results.", "structure": {"cell": {"a": 3.693}, "sites": [["Ni", "3c", 0, 0.5, 0.5], ["Sb", "1a", 0, 0, 0]], "relaxed_in": "r²SCAN", "starting_structure": "a calculated one from the Open Quantum Materials Database"}, "values": {"filled_shells": {"Ni 3d": {"electrons_per_atom": 8.9, "centre_eV": -2.05, "lower_mark_eV": -3.9, "upper_mark_eV": -0.8}, "Sb 5s": {"electrons_per_atom": 1.6, "centre_eV": -11.11, "lower_mark_eV": -12.8, "upper_mark_eV": -4.8}, "Sb 5p": {"electrons_per_atom": 3.5, "centre_eV": -5.47, "lower_mark_eV": -7.6, "upper_mark_eV": -2.5}}, "states_at_the_fermi_level_per_eV_per_atom": 0.83, "mean_states_per_eV_per_atom_in_ranges_from_the_fermi_level": {"−1.5 to 0 eV": 1.69, "−0.3 to 0 eV": 0.72, "0 to 0.3 eV": 0.84, "0 to 1.5 eV": 0.48}, "shares_at_the_fermi_level_percent": {"Ni 3d": 79, "Sb 5p": 15, "Sb 5s": 1, "the rest": 4}, "states_at_the_fermi_level_per_eV_per_atom_of_its_element": {"Ni 3d": 0.88, "Sb 5s": 0.025, "Sb 5p": 0.51}}, "ground_state": {"method": "r²SCAN", "program": "our DFT code", "energy_above_hull_meV_per_atom": 40, "magnetic_order": "ferromagnetic", "kind_of_order_is_decided_in_this_method": false}, "notes_on_the_results": {"notes": ["Within 1.5 eV of the Fermi level the density of states, per eV and atom and averaged over about 0.1 eV, is highest (4.13) at the lower end of that range. Within 1.5 eV of the Fermi level it is lowest (0.29) at the upper end of that range.", "The remaining notes are on the crystal's structure and ground state.", "Another structure of this formula, one built by analogy with a form of Pt₃Sb, in space group I4/mmm, lies 19 meV per atom below the crystal.", "Another structure of this formula, a measured one (COD 1537947) in space group Pmmn, lies 12 meV per atom below the crystal.", "The magnetic order is undecided, since the lowest states are too close to rank with confidence. DFT often gives a metal weak moments that the real one lacks, so this one's may not be real."]}, "run_times": {"this_property": ["Our DFT code, r²SCAN single point with density of states, 3 runs (4 atoms, 18×18×18 k-mesh for the density of states, spin-polarised): from 62 s to 1.8 min (both of those: 10×10×10 k-mesh) on 4 vCPUs (Intel Xeon), summing to 3.9 min."]}}